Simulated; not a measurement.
{"formula": "Sr2Pd6As3", "space_group": "P-62m", "property": "orbital make-up of the electronic states", "method": {"name": "r²SCAN, with Löwdin's projections of the states", "program": "our DFT code", "known_error": "In our tests on 61 crystals, our DFT code and VASP agreed within 0.05 eV on a centre and 1 point on a share nine times in ten, but another choice of orbitals often changes a share by 10 to 60% of itself, and typically moves a centre by 0.1 eV, or by 0.3 for an early metal's d and 0.7 for a metal's p."}, "notes": ["Our DFT code projects the states on free atoms' orbitals, made orthogonal by Löwdin's method, and our own script averages over energy, so counts and shares are approximate.", "A shell's centre is the mean energy of the middle 80% of its filled states, over all its element's atoms, and its marks are the means around their 10% and 90% points. Its count includes its share of the bonds, so a formally empty shell has one too.", "Energies are from the Fermi level, and states are counted down to −12 eV, or −17 for As 4s and As 4p. A shell may have gaps between its marks, so its centre is a mean and needn't be a level. Weight in a distant band can pull a mark far out, and the centre too.", "Densities of states are of both spins, and are converged to about 5%, except beside narrow peaks and in dips. Those at the Fermi level are averaged over about 0.1 eV, so beside a steep edge they take in its tail.", "The rest of the states lies in shells that aren't named, such as most elements' outer s, or in no orbital, as between the atoms. Most metals' empty p shells aren't projected on, so their neighbours' counts and shares take in part of that weight.", "The empty d shell of Sr is projected on for the shares, and not for the counts.", "The d shell of Sr is wide enough to take in part of the neighbours' states, so its weight at the Fermi level can be too high."], "structure": {"cell": {"a": 7.489, "c": 4.403}, "sites": [["Sr", "2c", "1/3", "2/3", 0], ["Pd", "3f", 0.2083, 0, 0], ["Pd", "3g", 0.7064, 0, 0.5], ["As", "3g", 0.3653, 0, 0.5]], "relaxed_in": "r²SCAN", "starting_structure": "a calculated one from the Alexandria database"}, "values": {"filled_shells": {"Pd 4d": {"electrons_per_atom": 9.4, "centre_eV": -2.98, "lower_mark_eV": -4.8, "upper_mark_eV": -1.3}, "As 4s": {"electrons_per_atom": 1.7, "centre_eV": -11.65, "lower_mark_eV": -12.1, "upper_mark_eV": -6.2}, "As 4p": {"electrons_per_atom": 3.8, "centre_eV": -3.79, "lower_mark_eV": -5.5, "upper_mark_eV": -0.7}}, "states_at_the_fermi_level_per_eV_per_atom": 0.23, "mean_states_per_eV_per_atom_in_ranges_from_the_fermi_level": {"−1.5 to 0 eV": 0.66, "−0.3 to 0 eV": 0.25, "0 to 0.3 eV": 0.33, "0 to 1.5 eV": 0.39}, "shares_at_the_fermi_level_percent": {"Pd 4d": 45, "As 4p": 29, "Sr 4d": 11, "As 4s": 3, "the rest": 13}, "states_at_the_fermi_level_per_eV_per_atom_of_its_element": {"Sr 4d": 0.14, "Pd 4d": 0.19, "As 4s": 0.023, "As 4p": 0.24}}, "ground_state": {"method": "r²SCAN", "program": "our DFT code", "energy_above_hull_meV_per_atom": 11, "magnetic_order": "none"}, "notes_on_the_results": {"notes": ["Within 1.5 eV of the Fermi level the density of states, per eV and atom and averaged over about 0.1 eV, is highest (1.18) at −1.35 eV. Within 1.5 eV of the Fermi level it is lowest (0.15) at the upper end of that range."]}, "run_times": {"this_property": ["Our DFT code, r²SCAN single point with density of states, 2 runs (11 atoms, 288 k-points, 1,500-point k-mesh for the density of states): 30 to 31 s each on 16 vCPUs (AMD EPYC).", "Of these, the runs added for the analysis of the shells (methods run: r²SCAN) used 8.3 vCPU-minutes.", "Of these, the runs added for the analysis of the Fermi level (methods run: r²SCAN) used 8.0 vCPU-minutes.", "A calculation may also rest on runs that weren't added for it."]}}